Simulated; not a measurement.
{"formula": "GeAs", "space_group": "R3m", "property": "orbital make-up of the electronic states", "method": {"name": "r²SCAN+rVV10, with Löwdin's projections of the states", "program": "our DFT code", "known_error": "In our tests on 61 crystals, our DFT code and VASP agreed within 0.05 eV on a centre and 1 point on a share nine times in ten, but another choice of orbitals often changes a share by 10 to 60% of itself, and typically moves a centre by 0.1 eV, or by 0.3 for an early metal's d and 0.7 for a metal's p."}, "notes": ["Our DFT code projects the states on free atoms' orbitals, made orthogonal by Löwdin's method, and our own script averages over energy, so counts and shares are approximate.", "A shell's centre is the mean energy of the middle 80% of its filled states, over all its element's atoms, and its marks are the means around their 10% and 90% points. Its count includes its share of the bonds, so a formally empty shell has one too.", "Energies are from the Fermi level, and states are counted down to −17 eV. A shell may have gaps between its marks, so its centre is a mean and needn't be a level. Weight in a distant band can pull a mark far out, and the centre too.", "Densities of states are of both spins, and are converged to about 5%, except beside narrow peaks and in dips. Those at the Fermi level are averaged over about 0.1 eV, so beside a steep edge they take in its tail.", "The rest of the states lies in shells that aren't named, such as most elements' outer s, or in no orbital, as between the atoms."], "caution": "The crystal's structure or ground state is in some doubt; see the notes after the results.", "values": {"filled_shells": {"Ge 4s": {"electrons_per_atom": 1.3, "centre_eV": -9.87, "lower_mark_eV": -13.7, "upper_mark_eV": -5.5}, "Ge 4p": {"electrons_per_atom": 2.5, "centre_eV": null, "lower_mark_eV": null, "upper_mark_eV": -2.1}, "As 4s": {"electrons_per_atom": 1.7, "centre_eV": -11.17, "lower_mark_eV": -13.7, "upper_mark_eV": -4.5}, "As 4p": {"electrons_per_atom": 3.4, "centre_eV": -3.72, "lower_mark_eV": -8.2, "upper_mark_eV": -1.8}}, "states_at_the_fermi_level_per_eV_per_atom": 0.022, "mean_states_per_eV_per_atom_in_ranges_from_the_fermi_level": {"−1.5 to 0 eV": 0.088, "−0.3 to 0 eV": 0.02, "0 to 0.3 eV": 0.036, "0 to 1.5 eV": 0.34}, "shares_at_the_fermi_level_percent": {"As 4p": 52, "Ge 4s": 20, "Ge 4p": 18, "As 4s": 7, "the rest": 4}, "states_at_the_fermi_level_per_eV_per_atom_of_its_element": {"Ge 4s": 0.009, "Ge 4p": 0.008, "As 4s": 0.003, "As 4p": 0.023}}, "structure": {"cell": {"a": 3.765, "c": 23.591}, "sites": [["Ge", "3a", 0, 0, 0], ["Ge", "3a", 0, 0, 0.104], ["As", "3a", 0, 0, 0.2858], ["As", "3a", 0, 0, 0.4849]], "relaxed_in": "r²SCAN+rVV10", "starting_structure": "a calculated one from the Alexandria database"}, "ground_state": {"method": "r²SCAN+rVV10", "program": "our DFT code", "energy_above_hull_meV_per_atom": 20, "magnetic_order": "none"}, "notes_on_the_results": {"notes": ["Part of Ge 4p lies far down, among the s bands, which pull its lower mark down to −11.7 eV, and can pull its centre too, which comes out at −4.93 eV, so neither is given as a value.", "Within 1.5 eV of the Fermi level the density of states, per eV and atom and averaged over about 0.1 eV, is highest (0.74) at the upper end of that range. Within 1.5 eV of the Fermi level it is lowest (0.016) at −0.05 eV.", "The remaining notes are on the crystal's structure and ground state.", "The crystal lies 20 meV per atom above another structure of this formula, one from the Materials Project in space group C2/m.", "The ground state's bands, in r²SCAN+rVV10, touch or overlap only slightly, and that functional can close a real gap."]}, "run_times": {"this_property": ["Our DFT code, r²SCAN+rVV10 single point with density of states (4 atoms, 11×11×11 k-mesh, 20×20×20 k-mesh for the density of states): 41 s on 16 vCPUs (Intel Xeon)."]}}